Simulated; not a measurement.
{"formula": "CrPo2", "space_group": "Pnnm", "property": "orbital make-up of the electronic states", "method": {"name": "r²SCAN+rVV10, with Löwdin's projections of the states", "program": "our DFT code", "known_error": "In our tests on 61 crystals, our DFT code and VASP agreed within 0.05 eV on a centre and 1 point on a share nine times in ten, but another choice of orbitals often changes a share by 10 to 60% of itself, and typically moves a centre by 0.1 eV, or by 0.3 for an early metal's d and 0.7 for a metal's p."}, "notes": ["Our DFT code projects the states on free atoms' orbitals, made orthogonal by Löwdin's method, and our own script averages over energy, so counts and shares are approximate.", "A shell's centre is the mean energy of the middle 80% of its filled states, over all its element's atoms, and its marks are the means around their 10% and 90% points. Its count includes its share of the bonds, so a formally empty shell has one too.", "Energies are from the Fermi level, and states are counted down to −17 eV. A shell may have gaps between its marks, so its centre is a mean and needn't be a level. Weight in a distant band can pull a mark far out, and the centre too.", "Densities of states are of both spins, and are converged to about 5%, except beside narrow peaks and in dips. Those at the Fermi level are averaged over about 0.1 eV, so beside a steep edge they take in its tail.", "The rest of the states lies in shells that aren't named, such as most elements' outer s, or in no orbital, as between the atoms. Most metals' empty p shells aren't projected on, so their neighbours' counts and shares take in part of that weight.", "These states are calculated without spin–orbit coupling, which would split Po 6p.", "The remaining notes are on the crystal's structure and ground state.", "Nearly all the compounds of Po from which the hull is built are copies of like elements' compounds, so a missing competing phase is likelier than usual.", "r²SCAN puts the magnetic metals Cr, Fe and Co too low in energy beside many of their compounds, so one that has been made can seem unstable, most of all where that element is among its competing phases.", "r²SCAN+rVV10 can give a metal moments that are too large, or that the real one lacks, and can choose the wrong order.", "r²SCAN's large moments on Cr made several metals' volumes over 5% too large in our tests."], "caution": "The crystal's structure or ground state is in some doubt; see the notes after the results.", "structure": {"cell": {"a": 5.821, "b": 6.967, "c": 4.27}, "sites": [["Cr", "2a", 0, 0, 0], ["Po", "4g", 0.2189, 0.3635, 0]], "relaxed_in": "r²SCAN+rVV10", "starting_structure": "a guess, made by putting other elements into another crystal's structure, with its cell estimated from like compounds, by learned potentials and a fit to DFT's volumes"}, "values": {"filled_shells": {"Cr 3d": {"electrons_per_atom": 4.9, "centre_eV": -2.23, "lower_mark_eV": -3.8, "upper_mark_eV": -1.0}, "Po 6p": {"electrons_per_atom": 4.3, "centre_eV": -3.15, "lower_mark_eV": -5.1, "upper_mark_eV": -1.2}}, "states_at_the_fermi_level_per_eV_per_atom": 0.56, "mean_states_per_eV_per_atom_in_ranges_from_the_fermi_level": {"−1.5 to 0 eV": 0.4, "−0.3 to 0 eV": 0.46, "0 to 0.3 eV": 0.55, "0 to 1.5 eV": 0.63}, "shares_at_the_fermi_level_percent": {"Po 6p": 58, "Cr 3d": 33, "the rest": 9}, "states_at_the_fermi_level_per_eV_per_atom_of_its_element": {"Cr 3d": 0.55, "Po 6p": 0.49}}, "ground_state": {"method": "r²SCAN+rVV10", "program": "our DFT code", "energy_above_hull_meV_per_atom": 57, "magnetic_order": "antiferromagnetic"}, "notes_on_the_results": {"notes": ["Within 1.5 eV of the Fermi level the density of states, per eV and atom and averaged over about 0.1 eV, is highest (0.92) at +0.80 eV. It stays above half of that from +0.63 to +1.48 eV. Within 1.5 eV of the Fermi level it is lowest (0.12) at −0.80 eV.", "The remaining notes are on the crystal's structure and ground state.", "Another structure of this formula, one built by analogy with a form of CrTe₂, in space group P-3m1, lies 49 meV per atom below the crystal.", "In its magnetic order, a distortion shifts atoms by up to 0.02 Å, which is averaged out in the structure that is given."]}, "run_times": {"this_property": ["Our DFT code, r²SCAN+rVV10 single point with density of states (12 atoms, 120 k-points, 900-point k-mesh for the density of states, spin-polarised): 3.0 min on 16 vCPUs (Intel Xeon)."]}}